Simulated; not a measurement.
{"formula": "RbGe3As3", "space_group": "Pnma", "property": "point defect", "of": {"defect": "Si on As's site", "site": ["As", "4c", 0.0409, 0.25, 0.8663]}, "method": {"name": "HSE06 supercell at one k-point, with the atoms held where r²SCAN+rVV10 left them after a search in PBEsol, and corrected for its size", "program": "VASP 6.6.1, with our DFT code for the band gap and the permittivities, and pydefect 0.10.1 for the correction"}, "notes": ["Only the nearest neighbours are listed, so longer bonds may be left out.", "A shallow level's depth isn't the hybrid's own, since the model takes its mass and permittivity from the study in r²SCAN."], "caution": "Some of these results are doubtful; see the notes after them.", "values": {"host_band_gap_eV": 1.22, "stable_charges": [0, -1], "transition_levels": [{"charges": "0/-1", "above_valence_band_eV": 0.06, "below_conduction_band_eV": 1.16, "kind": "shallow acceptor"}]}, "structure": {"cell": {"a": 9.999, "b": 3.823, "c": 19.118}, "sites": [["Rb", "4c", 0.2265, 0.25, 0.0424], ["Ge", "4c", 0.0181, 0.25, 0.6336], ["Ge", "4c", 0.311, 0.25, 0.342], ["Ge", "4c", 0.4117, 0.25, 0.7446], ["As", "4c", 0.0409, 0.25, 0.8663], ["As", "4c", 0.1156, 0.25, 0.4164], ["As", "4c", 0.2406, 0.25, 0.2209]], "relaxed_in": "r²SCAN+rVV10", "starting_structure": "a calculated one from the Materials Project"}, "ground_state": {"method": "r²SCAN+rVV10", "program": "our DFT code", "energy_above_hull_meV_per_atom": 0, "magnetic_order": "none"}, "notes_on_the_results": {"notes": ["Charges from +1 to −1 were calculated, in a supercell of 84 atoms whose images lie 10.0 Å apart. There, at one mean-value k-point, away from Γ, VASP relaxed ten defect structures with PBEsol, and then, with r²SCAN+rVV10, the best at each charge that the defect held. A relaxation stops, often at its first step in the second functional, once it is predicted to gain under 4 meV more in the first or 8 meV in the second, and that gain is counted. One that runs out of steps may have up to 50 meV left. The size correction (after Kumagai and Oba) uses a static permittivity of 9.3 to 14.5 by axis. Of three sites it is on the one that is lowest at a charge of −1, by 0.13 and 0.43 eV in PBEsol. Its other charges were started only there, and on another site its levels may differ.", "VASP then ran HSE06 on two of the defect's structures and on the perfect cell, with the atoms held. Those are the states that were stable in r²SCAN or might become so, and the hybrid hasn't tested any other charge. The valence-band top is the perfect cell's highest level, moved by r²SCAN's step from its k-point to the true top, and the gap of 1.2 eV is HSE06's by our DFT code.", "As the Fermi level rises through the gap, the defect's charge goes from 0 to −1. (0/−1) is shallow: no deeper state of its hole was found, and a hydrogen-like model with a calculated band mass of 0.65 free-electron masses binds it by roughly 0.06 eV. No positive state was found to be stable in the gap.", "Counting from the valence-band top, the study from r²SCAN+rVV10's energies, in the same gap, has (0/−1) shallow, about 0.06 eV from the valence-band top by a hydrogen-like model.", "At a charge of −1, it has 3 Ge at 2.41 to 2.44 Å, where As had 3 Ge at 2.47 Å.", "In HSE06 some of the charge is in a band at a charge of 0, so that state is left out.", "These further numbers aren't settled. A state at a charge of 0 isn't counted, since some of the charge is in a band. If it is counted, then by HSE06's own states, at 0 and −1, (0/−1) lies 0.18 eV above the valence-band top. The energy of so spread a hole depends on the cell. At its one k-point, the perfect crystal's highest filled level lies 0.07 eV below the valence-band top, and the hole gains up to 0.06 eV by exchange with itself.", "The remaining notes are on the crystal's structure and ground state.", "At its size, the gap in r²SCAN+rVV10 is typically 20 to 40% too narrow, by our tests, and can be under half the real one."], "on_the_method": {"known_error": "Only two deep acceptors' levels were checked, which were 0.06 and 0.13 eV deeper than measured."}}, "run_times": {"this_property": ["Our DFT code, r²SCAN single point (28 atoms, 12 k-points): 31 s on 4 vCPUs (Intel Xeon Platinum 8488C).", "Our DFT code, r²SCAN single point (28 atoms, 72 k-points): 12 s on 16 vCPUs (AMD EPYC).", "Our DFT code, r²SCAN single point with band energies, 2 runs (28 atoms): 16 s (32 k-points, bands at 4 k-points) and 25 s (12 k-points, bands at 46 k-points) on 16 vCPUs (AMD EPYC).", "Our DFT code, r²SCAN single point with band energies, 2 runs (28 atoms, 12 k-points): 27 s (bands at 15 k-points) and 34 s (bands at 7 k-points) on 4 vCPUs (Intel Xeon 6975P-C).", "Our DFT code, HSE06 single point with band energies (28 atoms, 18 k-points, bands at 4 k-points): 6.1 min on 32 vCPUs (AMD EPYC).", "Our DFT code, r²SCAN DFPT Γ-point phonons, permittivity and Born charges with their ground state (28 atoms, 32 k-points, 216-point k-mesh for the density and further k-points of its own for the field's response): 5.0 min on 32 vCPUs (AMD EPYC).", "pydefect, finite-size charge corrections, 10 runs: 2 to 3 s each on 4 vCPUs (AMD EPYC), summing to 28 s.", "Its runs, timed or not, include those on the perfect crystal, and the semilocal search for the defect's structures."]}}